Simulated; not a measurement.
{"formula": "PbS", "space_group": "Fm-3m", "property": "sound speeds, the Debye temperature, and rough estimates of the thermal conductivity", "method": {"name": "Christoffel's equation for sound, starting from the crystal as relaxed in LDA", "program": "dft", "run_in": "LDA", "by_quantity": ["Debye temperature, longitudinal speed of sound, transverse speed of sound: LDA, from the elastic constants"], "in_general": "The elastic constants, from strained cells in the ground state's own method, give the speeds and the Debye temperature. Cahill's model gives the conductivity of a glass, and Slack's formula a rough one for the crystal, with no scattering calculated and the anharmonicity guessed from Poisson's ratio. In our test on 51 measured crystals, with r²SCAN's elastic constants, Slack's was typically off by a factor of 2.6, either way. The ground state's own program gives the stresses. Our own scripts fit the elastic constants to them, and apply the published formulas."}, "structure": {"cell": {"a": 5.843}, "sites": [["Pb", "4a", 0, 0, 0], ["S", "4b", 0.5, 0.5, 0.5]], "relaxed_in": "LDA", "starting_structure": "a measured one from the Crystallography Open Database"}, "values": {"longitudinal_sound_speed_of_a_polycrystal_in_km/s": 3.69, "shear_sound_speed_of_a_polycrystal_in_km/s": 2.04, "Debye_mean_of_the_sound_speeds_in_km/s": 2.16, "highest_sound_speed_in_any_direction_in_km/s": 4.52, "lowest_sound_speed_in_any_direction_in_km/s": 1.51, "acoustic_impedance_of_a_polycrystal_in_MRayl": 29.4, "Debye_temperature_from_the_elastic_constants_in_K": 220, "least_lattice_thermal_conductivity_at_300_K_by_Cahill's_model_in_W/(m_K)": 0.49, "lattice_thermal_conductivity_at_300_K_by_Slack's_formula_in_W/(m_K)": 9.0}, "notes_on_the_results": {"notes": ["Sound, from the elastic constants by the DFT code's LDA: in a polycrystal 3.69 km/s lengthwise and 2.04 in shear, from a bulk modulus of 64.3 GPa, a shear modulus of 33.3 GPa and a density of 7.97 g/cm³. Its acoustic impedance is 29.4 MRayl.", "The three waves' speeds in km/s are 4.52, 1.51 and 1.51 along a. Over all directions they range from 1.51 to 4.52.", "Debye temperature: 220 K, from a mean speed of 2.16 km/s, which is over the single crystal's directions and weights the slowest waves most.", "Cahill's model gives 0.49 W/(m K) at 300 K for the conductivity that its lattice would have as a glass, which is roughly the least that it could have.", "Slack's formula gives 9 W/(m K) at 300 K, for 2 atoms in the primitive cell and a Grüneisen parameter of 1.65, which is only guessed from Poisson's ratio, 0.28. No scattering of phonons was calculated."]}, "run_times": {"this_calculation": ["LDA relaxation in a fixed cell for the elastic constants, 2 runs (2 atoms, 1,024 k-points, 1 step): 3 s each on 4 vCPUs (Intel Xeon)."]}}